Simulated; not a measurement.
{"subject": "Diffusion of Zn along the Σ11 (113)[1-10] symmetric tilt boundary of Al (fcc)", "series": ["Solutes and the host's own atoms diffusing along the Σ11 (113)[1-10] symmetric tilt boundary of Al (fcc), in which the moving element changes", "Diffusion of Zn along grain boundaries of Al (fcc), in which the boundary changes", "Diffusion of Zn along the Σ11 (113)[1-10] symmetric tilt boundary of metals, in which the host changes"], "method": "Plane-wave PAW r²SCAN, at a cutoff of 360 eV, with no spin–orbit coupling, zero-point energy, tunnelling or entropy. The periodic cell has 154 sites and one defect, 9.4 Å from its images. Its size is fixed, as are the atoms at its second boundary, 13.4 Å away. The perfect crystal's cell has 108 sites, and meshes that are about as dense. A learned potential proposed the defect's forms and the hops between them, some of several atoms at once, within about 4.5 Å of the boundary. An optimiser of ours then relaxed on r²SCAN's forces the forms that might be lowest, and the forms and saddles of the lowest routes, aiming at 0.03 eV/Å, on 4 k-points and with a Gaussian smearing of 0.25 eV. Those runs had no spin. It passed by those of the host's hops that the potential, corrected by the case's DFT results, put about 0.3 eV or more under their route's top. Hops in which atoms pass from site to site in a ring round the cell were left out. Each relaxed hop was traced from end to end, in steps that move no atom by more than about 1 Å, so a short one may have no points but its ends and its top. No frequencies were calculated. Each energy is a single point on 24 k-points, with a search for lower electronic states, extrapolated from a smearing of 0.15 eV. There the program solves a few k-points and interpolates to the rest, and the search's trials take a coarser mesh. The other methods are such single points on r²SCAN's deciding structures, on 24 k-points, scaled to their own volume of Al: PBEsol (300 eV, lengths × 1.0048) and RPBE (300 eV, lengths × 1.0177). Lengths, charges and moments are r²SCAN's. A route is a chain of hops that carries Zn on without end, at least partly along the named direction, and its migration barrier is its highest point over that defect's lowest form. A guest and its vacancy or extra atom travel together, within about half the cell's width, so routes on which they part are left out. Each activation energy counts from the lowest state in its own cell, so where the boundary binds the mover it can have a higher one than the crystal and still carry more. An activation energy adds the cost of forming that defect from the lowest state of Zn in the same cell, with the host's atoms taken from or given to the perfect crystal.", "known_errors": "In random cases without a gap, a second search, twice as hard and on another potential, changed the easiest direction's value by 0.03 eV on average (2% of the mean value), and by over 0.1 eV in 4 of 32, and the other direction's by 0.02 eV on average (1% of the mean value), and by over 0.1 eV in 3 of 32. In tests, mostly of metals' grain boundaries, a new search in a cell of about twice the area changed the easiest direction's value by 0.15 eV on average (8% of the mean value), and by over 0.1 eV in 7 of 12, and the other direction's by 0.13 eV on average (6% of the mean value), and by over 0.1 eV in 3 of 11. One ordered boundary or interface at 0 K isn't a real one, which is more disordered and has many routes.", "lab_check": "This sort missed its lab check, of activation energies in metals. Differences between guests in one metal were off by 0.41 eV, or 148% of their measured size. Differences between metals' self-diffusion were off by 0.50 eV, or 54% of their measured size. Most guests' measurements are of the triple product, which includes segregation, and were compared with the route's top over the guest in the perfect crystal. The median of three of our higher-energy boundaries stood for a polycrystal. Each was taken in its easiest direction, though a real polycrystal needs the harder ones too.", "clean_boundary": {"method": "r²SCAN", "crystal": "fcc", "sigma": 11, "disorientation_deg": 50.48, "energy_J_m2": 0.238, "excess_volume_A": 0.19, "work_of_separation_J_m2": 1.95, "roomiest_hole_radius_A": 2.15, "roomiest_hole_radius_in_the_bulk_A": 2.0, "repeat_in_coincidence_cells": 1, "found_by": "A search of 2,033 trials on interatomic potentials, ranked by the learned PET-MAD, varied the grains' slide, the boundary's number of atoms and its repeat, at the crystal's composition. r²SCAN relaxed the lowest candidates, and this is the lowest of those that ended soundly, or the simplest that ties with it."}, "in_the_perfect_crystal": [{"defect": "Zn on a site", "searched": {"PET-MAD": {"starts": 5, "forms": 1}, "r²SCAN": {"forms": 1}}, "forms": [{"form": "A", "Zn": {"neighbours_A": {"Al": [2.81, 2.81, 2.81, 2.82, 2.82, 2.82, 2.82, 2.82, 2.82, 2.82, 2.82, 2.82]}, "next_atom_beyond_those_A": 3.99, "Voronoi_volume_A3": 15.8, "from_the_nearest_Al_site_A": 0.01}, "over_the_lowest_form_eV": {"r²SCAN": 0.0}}], "lowest_form_over_the_lowest_state_of_Zn_here_eV": {"r²SCAN": 0.0, "PBEsol": 0.0, "RPBE": 0.0}}, {"defect": "Zn in place of Al, with one Al vacancy", "searched": {"PET-MAD": {"starts": 20, "forms": 6, "paths": 18}, "r²SCAN": {"forms": 6, "paths": 2, "further_tops_looked_at": 4}}, "forms": [{"form": "A", "Zn": {"neighbours_A": {"Al": [2.75, 2.76, 2.76, 2.76, 2.81, 2.82, 2.84, 2.84, 2.84, 2.84, 2.86]}, "next_atom_beyond_those_A": 3.93, "Voronoi_volume_A3": 16.8, "from_the_nearest_Al_site_A": 0.06}, "emptiest_Al_site_before_it_was_emptied": {"neighbours_A": {"Al": [2.82, 2.82, 2.82, 2.82, 2.82, 2.82, 2.82, 2.82, 2.82, 2.82, 2.82, 2.82]}, "next_atom_beyond_those_A": 3.99, "Voronoi_volume_A3": 15.9}, "nearest_atom_to_that_site_now_A": 2.77, "Zn_to_that_A": 2.77, "over_the_lowest_form_eV": {"r²SCAN": 0.0}}, {"form": "B", "Zn": {"neighbours_A": {"Al": [2.82, 2.82, 2.82, 2.82, 2.82, 2.82, 2.82, 2.82, 2.82, 2.82, 2.83, 2.83]}, "next_atom_beyond_those_A": 3.99, "Voronoi_volume_A3": 15.9, "from_the_nearest_Al_site_A": 0.01}, "emptiest_Al_site_before_it_was_emptied": {"neighbours_A": {"Al": [2.82, 2.82, 2.82, 2.82, 2.82, 2.82, 2.82, 2.82, 2.82, 2.82, 2.82, 2.82]}, "next_atom_beyond_those_A": 3.99, "Voronoi_volume_A3": 15.9}, "nearest_atom_to_that_site_now_A": 2.78, "Zn_to_that_A": 7.47, "over_the_lowest_form_eV": {"r²SCAN": 0.05}}], "lowest_form_over_the_lowest_state_of_Zn_here_eV": {"r²SCAN": 0.69, "PBEsol": 0.73, "RPBE": 0.6}, "main_hops": [{"hop": 1, "between_forms": ["A", "A"], "atoms_that_move_A": [["Zn", 2.71]], "Zn_at_the_top": {"neighbours_A": {"Al": [2.53, 2.53, 2.53, 2.53]}, "next_atom_beyond_those_A": 3.07, "Voronoi_volume_A3": 19.5}, "top_over_its_two_ends_eV": {"r²SCAN": [0.46, 0.46]}, "top_over_the_lowest_form_eV": {"r²SCAN": 0.46}}, {"hop": 2, "between_forms": ["A", "A"], "atoms_that_move_A": [["Al", 2.71]], "Al_at_the_top": {"neighbours_A": {"Zn": [2.53], "Al": [2.58, 2.59, 2.62, 3.01, 3.01, 3.12, 3.12]}, "next_atom_beyond_those_A": 3.63, "Voronoi_volume_A3": 19.9}, "top_over_its_two_ends_eV": {"r²SCAN": [0.71, 0.71]}, "top_over_the_lowest_form_eV": {"r²SCAN": 0.71}}], "lowest_route_in_any_direction": {"hops_in_a_repeat": 4, "repeat_A": 2.83, "highest_hop": 2, "migration_barrier_eV": {"r²SCAN": 0.71, "PBEsol": 0.56, "RPBE": 0.57}}}, {"defect": "Zn as an interstitial, or on a site beside an interstitial Al atom", "not_calculated": "The learned potential put this defect's forms, and any routes that it found, over 1 eV above another's."}], "at_the_boundary": [{"defect": "Zn on a site", "searched": {"PET-MAD": {"starts": 20, "forms": 4}, "r²SCAN": {"forms": 4}}, "forms": [{"form": "A", "Zn": {"height_A": 1.36, "neighbours_A": {"Al": [2.63, 2.77, 2.77, 2.78, 2.78, 2.78, 2.81, 2.81, 2.87, 2.9, 2.92]}, "next_atom_beyond_those_A": 3.89, "Voronoi_volume_A3": 16.2, "from_the_nearest_Al_site_A": 0.02}, "over_the_lowest_form_eV": {"r²SCAN": 0.0}}, {"form": "B", "Zn": {"height_A": 2.47, "neighbours_A": {"Al": [2.77, 2.78, 2.79, 2.81, 2.82, 2.83, 2.83, 2.84, 2.84, 2.84, 2.86, 2.87]}, "next_atom_beyond_those_A": 3.97, "Voronoi_volume_A3": 15.9, "from_the_nearest_Al_site_A": 0.01}, "over_the_lowest_form_eV": {"r²SCAN": 0.09}}], "lowest_form_over_the_lowest_state_of_Zn_here_eV": {"r²SCAN": 0.0, "PBEsol": 0.0, "RPBE": 0.0}}, {"defect": "Zn in place of Al, with one Al vacancy", "searched": {"PET-MAD": {"starts": 103, "forms": 77, "paths": 276}, "r²SCAN": {"forms": 16, "paths": 11, "further_tops_looked_at": 21}}, "forms": [{"form": "A", "Zn": {"height_A": 1.36, "neighbours_A": {"Al": [2.61, 2.7, 2.72, 2.77, 2.79, 2.79, 2.85, 2.86, 2.88, 2.93]}, "next_atom_beyond_those_A": 3.78, "Voronoi_volume_A3": 17.5, "from_the_nearest_Al_site_A": 0.05}, "emptiest_Al_site_before_it_was_emptied": {"height_A": 1.34, "neighbours_A": {"Al": [2.67, 2.79, 2.8, 2.8, 2.8, 2.8, 2.82, 2.82, 2.87, 2.9, 2.9]}, "next_atom_beyond_those_A": 3.89, "Voronoi_volume_A3": 16.5}, "nearest_atom_to_that_site_now_A": 2.51, "Zn_to_that_A": 2.78, "over_the_lowest_form_eV": {"r²SCAN": 0.0}}, {"form": "B", "Zn": {"height_A": 1.37, "neighbours_A": {"Al": [2.63, 2.74, 2.75, 2.75, 2.8, 2.8, 2.82, 2.83, 2.85, 2.9, 2.91]}, "next_atom_beyond_those_A": 3.89, "Voronoi_volume_A3": 16.2, "from_the_nearest_Al_site_A": 0.04}, "emptiest_Al_site_before_it_was_emptied": {"height_A": 1.34, "neighbours_A": {"Al": [2.67, 2.79, 2.8, 2.8, 2.8, 2.8, 2.82, 2.82, 2.87, 2.9, 2.9]}, "next_atom_beyond_those_A": 3.89, "Voronoi_volume_A3": 16.5}, "nearest_atom_to_that_site_now_A": 2.51, "Zn_to_that_A": 4.87, "over_the_lowest_form_eV": {"r²SCAN": 0.03}}, {"form": "C", "Zn": {"height_A": 1.33, "neighbours_A": {"Al": [2.61, 2.75, 2.77, 2.78, 2.79, 2.79, 2.8, 2.83, 2.87, 2.89, 2.9]}, "next_atom_beyond_those_A": 3.88, "Voronoi_volume_A3": 16.1, "from_the_nearest_Al_site_A": 0.03}, "emptiest_Al_site_before_it_was_emptied": {"height_A": 1.34, "neighbours_A": {"Al": [2.67, 2.79, 2.8, 2.8, 2.8, 2.8, 2.82, 2.82, 2.87, 2.9, 2.9]}, "next_atom_beyond_those_A": 3.89, "Voronoi_volume_A3": 16.5}, "nearest_atom_to_that_site_now_A": 2.49, "Zn_to_that_A": 3.86, "over_the_lowest_form_eV": {"r²SCAN": 0.05}}, {"form": "D", "Zn": {"height_A": 2.43, "neighbours_A": {"Al": [2.71, 2.75, 2.78, 2.8, 2.81, 2.82, 2.84, 2.85, 2.87, 2.87, 2.88]}, "next_atom_beyond_those_A": 3.94, "Voronoi_volume_A3": 17.0, "from_the_nearest_Al_site_A": 0.07}, "emptiest_Al_site_before_it_was_emptied": {"height_A": 1.34, "neighbours_A": {"Al": [2.67, 2.79, 2.8, 2.8, 2.8, 2.8, 2.82, 2.82, 2.87, 2.9, 2.9]}, "next_atom_beyond_those_A": 3.89, "Voronoi_volume_A3": 16.5}, "nearest_atom_to_that_site_now_A": 2.5, "Zn_to_that_A": 2.74, "over_the_lowest_form_eV": {"r²SCAN": 0.07}}, {"form": "E", "Zn": {"height_A": 1.39, "neighbours_A": {"Al": [2.65, 2.71, 2.72, 2.72, 2.76, 2.8, 2.81, 2.83, 2.96, 2.96]}, "next_atom_beyond_those_A": 3.85, "Voronoi_volume_A3": 17.2, "from_the_nearest_Al_site_A": 0.08}, "emptiest_Al_site_before_it_was_emptied": {"height_A": 2.47, "neighbours_A": {"Al": [2.79, 2.8, 2.8, 2.82, 2.82, 2.84, 2.84, 2.84, 2.84, 2.85, 2.87, 2.87]}, "next_atom_beyond_those_A": 3.97, "Voronoi_volume_A3": 16.1}, "nearest_atom_to_that_site_now_A": 2.72, "Zn_to_that_A": 2.73, "over_the_lowest_form_eV": {"r²SCAN": 0.12}}, {"form": "F", "Zn": {"height_A": 2.45, "neighbours_A": {"Al": [2.77, 2.77, 2.8, 2.82, 2.82, 2.83, 2.83, 2.84, 2.84, 2.85, 2.86, 2.86]}, "next_atom_beyond_those_A": 3.95, "Voronoi_volume_A3": 15.9, "from_the_nearest_Al_site_A": 0.02}, "emptiest_Al_site_before_it_was_emptied": {"height_A": 1.34, "neighbours_A": {"Al": [2.67, 2.79, 2.8, 2.8, 2.8, 2.8, 2.82, 2.82, 2.87, 2.9, 2.9]}, "next_atom_beyond_those_A": 3.89, "Voronoi_volume_A3": 16.5}, "nearest_atom_to_that_site_now_A": 2.5, "Zn_to_that_A": 3.96, "over_the_lowest_form_eV": {"r²SCAN": 0.14}}, {"form": "G", "Zn": {"height_A": 2.47, "neighbours_A": {"Al": [2.73, 2.76, 2.78, 2.78, 2.8, 2.82, 2.84, 2.85, 2.86, 2.86, 2.88]}, "next_atom_beyond_those_A": 3.9, "Voronoi_volume_A3": 17.0, "from_the_nearest_Al_site_A": 0.04, "Bader_charge_e": -0.59}, "emptiest_Al_site_before_it_was_emptied": {"height_A": 2.47, "neighbours_A": {"Al": [2.79, 2.8, 2.8, 2.82, 2.82, 2.84, 2.84, 2.84, 2.84, 2.85, 2.87, 2.87]}, "next_atom_beyond_those_A": 3.97, "Voronoi_volume_A3": 16.1}, "nearest_atom_to_that_site_now_A": 2.72, "Zn_to_that_A": 2.78, "over_the_lowest_form_eV": {"r²SCAN": 0.2}}], "lowest_form_over_the_lowest_state_of_Zn_here_eV": {"r²SCAN": 0.62, "PBEsol": 0.68, "RPBE": 0.56}, "main_hops": [{"hop": 1, "between_forms": ["A", "A"], "atoms_that_move_A": [["Zn", 2.73]], "Zn_at_the_top": {"height_A": 1.1, "neighbours_A": {"Al": [2.56, 2.59, 2.64, 2.65, 2.83, 2.89, 3.02]}, "next_atom_beyond_those_A": 3.24, "Voronoi_volume_A3": 19.1}, "top_over_its_two_ends_eV": {"r²SCAN": [0.16, 0.16]}, "top_over_the_lowest_form_eV": {"r²SCAN": 0.16}}, {"hop": 2, "between_forms": ["C", "one that isn't listed"], "atoms_that_move_A": [["Al", 2.74]], "Al_at_the_top": {"height_A": 1.07, "neighbours_A": {"Al": [2.62, 2.65, 2.68, 2.69, 2.85, 3.03, 3.08], "Zn": [2.82]}, "next_atom_beyond_those_A": 3.32, "Voronoi_volume_A3": 19.4}, "top_over_the_lowest_form_eV": {"r²SCAN": 0.34}}, {"hop": 3, "between_forms": ["C", "A"], "atoms_that_move_A": [["Al", 2.33]], "Al_at_the_top": {"height_A": 0.03, "neighbours_A": {"Al": [2.63, 2.73, 2.74, 3.0, 3.04, 3.05], "Zn": [3.08]}, "next_atom_beyond_those_A": 3.36, "Voronoi_volume_A3": 21.1}, "top_over_its_two_ends_eV": {"r²SCAN": [0.32, 0.37]}, "top_over_the_lowest_form_eV": {"r²SCAN": 0.37}}, {"hop": 4, "between_forms": ["E", "D"], "atoms_that_move_A": [["Zn", 2.66]], "Zn_at_the_top": {"height_A": 1.77, "neighbours_A": {"Al": [2.52, 2.53, 2.55, 2.58]}, "next_atom_beyond_those_A": 2.95, "Voronoi_volume_A3": 19.8, "Bader_charge_e": -0.89}, "top_over_its_two_ends_eV": {"r²SCAN": [0.37, 0.42]}, "top_over_the_lowest_form_eV": {"r²SCAN": 0.49}}, {"hop": 5, "between_forms": ["one that isn't listed", "B"], "atoms_that_move_A": [["Al", 2.86]], "Al_at_the_top": {"height_A": 0.65, "neighbours_A": {"Al": [2.51, 2.62, 2.63]}, "next_atom_beyond_those_A": 3.02, "Voronoi_volume_A3": 21.2}, "top_over_the_lowest_form_eV": {"r²SCAN": 0.7}}, {"hop": 6, "between_forms": ["one that isn't listed", "B"], "atoms_that_move_A": [["Al", 2.7]], "Al_at_the_top": {"height_A": 1.83, "neighbours_A": {"Al": [2.6, 2.6, 2.6, 2.63]}, "next_atom_beyond_those_A": 2.95, "Voronoi_volume_A3": 20.1}, "top_over_the_lowest_form_eV": {"r²SCAN": 0.71}}, {"hop": 7, "between_forms": ["F", "G"], "atoms_that_move_A": [["Al", 2.66]], "Al_at_the_top": {"height_A": 1.81, "neighbours_A": {"Al": [2.62, 2.62, 2.62, 2.64]}, "next_atom_beyond_those_A": 3.0, "Voronoi_volume_A3": 19.6}, "top_over_its_two_ends_eV": {"r²SCAN": [0.59, 0.52]}, "top_over_the_lowest_form_eV": {"r²SCAN": 0.73}}, {"hop": 8, "between_forms": ["D", "G"], "atoms_that_move_A": [["Al", 2.66]], "Al_at_the_top": {"height_A": 1.85, "neighbours_A": {"Zn": [2.53], "Al": [2.61, 2.63, 2.64]}, "next_atom_beyond_those_A": 3.05, "Voronoi_volume_A3": 20.1}, "top_over_its_two_ends_eV": {"r²SCAN": [0.66, 0.52]}, "top_over_the_lowest_form_eV": {"r²SCAN": 0.73}}], "lowest_route_along_[1-10]": {"hops_in_a_repeat": 5, "repeat_A": {"[1-10]": 2.82, "[33-2]": 0.0}, "highest_hop": 3, "migration_barrier_eV": {"r²SCAN": 0.37, "PBEsol": 0.25, "RPBE": 0.23}}, "lowest_route_along_[33-2]": {"hops_in_a_repeat": 9, "repeat_A": {"[1-10]": 1.41, "[33-2]": 4.68}, "highest_hop": 8, "migration_barrier_eV": {"r²SCAN": 0.73, "PBEsol": 0.55, "RPBE": 0.55}}}, {"defect": "Zn as an interstitial, or on a site beside an interstitial Al atom", "searched": {"PET-MAD": {"starts": 121, "forms": 35, "paths": 488}, "r²SCAN": {"forms": 3, "paths": 5, "further_tops_looked_at": 3}}, "forms": [{"form": "A", "Zn": {"height_A": 0.01, "neighbours_A": {"Al": [2.42, 2.42, 2.42, 2.43, 2.43, 2.44, 2.7, 2.72, 3.1]}, "next_atom_beyond_those_A": 3.95, "Voronoi_volume_A3": 12.7, "from_the_nearest_Al_site_A": 2.12}, "over_the_lowest_form_eV": {"r²SCAN": 0.0}}, {"form": "B", "Zn": {"height_A": 0.01, "neighbours_A": {"Al": [2.39, 2.48, 2.48, 2.61, 2.71, 2.73, 2.83, 2.84]}, "next_atom_beyond_those_A": 3.25, "Voronoi_volume_A3": 15.4, "from_the_nearest_Al_site_A": 0.69}, "Al_atom_farthest_off_a_site": {"height_A": 0.0, "neighbours_A": {"Zn": [2.39], "Al": [2.49, 2.49, 2.5, 2.6, 2.6, 2.68, 2.69]}, "next_atom_beyond_those_A": 3.49, "Voronoi_volume_A3": 13.9, "from_the_nearest_Al_site_A": 1.72}, "Zn_to_that_A": 2.39, "host_atoms_well_off_their_sites": 1, "over_the_lowest_form_eV": {"r²SCAN": 0.63}}], "lowest_form_over_the_lowest_state_of_Zn_here_eV": {"r²SCAN": 1.15, "PBEsol": 0.97, "RPBE": 1.05}, "main_hops": [{"hop": 1, "between_forms": ["B", "one that isn't listed"], "atoms_that_move_A": [["Zn", 2.09], ["Al", 1.8], ["Al", 1.66]], "Zn_at_the_top": {"height_A": 0.82, "neighbours_A": {"Al": [2.37, 2.37, 2.47, 2.52, 2.61, 2.68, 2.76, 2.94, 3.06]}, "next_atom_beyond_those_A": 3.65, "Voronoi_volume_A3": 14.4}, "top_over_the_lowest_form_eV": {"r²SCAN": 0.86}}, {"hop": 2, "between_forms": ["B", "B"], "atoms_that_move_A": [["Zn", 2.14], ["Al", 1.68], ["Al", 1.68]], "Zn_at_the_top": {"height_A": 0.01, "neighbours_A": {"Al": [2.39, 2.39, 2.44, 2.44, 2.59, 2.59]}, "next_atom_beyond_those_A": 3.55, "Voronoi_volume_A3": 15.5}, "top_over_its_two_ends_eV": {"r²SCAN": [0.28, 0.28]}, "top_over_the_lowest_form_eV": {"r²SCAN": 0.92}}, {"hop": 3, "between_forms": ["A", "B"], "atoms_that_move_A": [["Zn", 2.43], ["Al", 1.87]], "Zn_at_the_top": {"height_A": 0.01, "neighbours_A": {"Al": [2.34, 2.35, 2.61, 2.62, 2.8, 2.81, 2.87, 2.89, 2.98, 3.01]}, "next_atom_beyond_those_A": 3.71, "Voronoi_volume_A3": 15.1}, "top_over_its_two_ends_eV": {"r²SCAN": [1.0, 0.36]}, "top_over_the_lowest_form_eV": {"r²SCAN": 1.0}}], "lowest_route_along_[1-10]": {"hops_in_a_repeat": 4, "repeat_A": {"[1-10]": 2.82, "[33-2]": 0.0}, "highest_hop": 2, "migration_barrier_eV": {"r²SCAN": 0.92, "PBEsol": 0.77, "RPBE": 0.64}}, "lowest_route_along_[33-2]": {"hops_in_a_repeat": 3, "repeat_A": {"[1-10]": 1.41, "[33-2]": 4.68}, "highest_hop": 3, "migration_barrier_eV": {"r²SCAN": 1.0, "PBEsol": 0.85, "RPBE": 0.71}}}], "result": {"in the perfect crystal": {"carried_in_r²SCAN_by": "Zn in place of Al, with one Al vacancy", "activation_energy_eV": {"r²SCAN": 1.41, "PBEsol": 1.29, "RPBE": 1.17}}, "along [1-10]": {"carried_in_r²SCAN_by": "Zn in place of Al, with one Al vacancy", "activation_energy_eV": {"r²SCAN": 0.99, "PBEsol": 0.93, "RPBE": 0.79}}, "along [33-2]": {"carried_in_r²SCAN_by": "Zn in place of Al, with one Al vacancy", "activation_energy_eV": {"r²SCAN": 1.34, "PBEsol": 1.23, "RPBE": 1.11}}, "segregation_energy_eV_negative_if_bound": {"r²SCAN": -0.07, "PBEsol": -0.07, "RPBE": -0.06}, "easiest_top_over_the_lowest_state_in_the_perfect_crystal_eV": {"r²SCAN": 0.92, "PBEsol": 0.87, "RPBE": 0.73}, "easiest_direction_less_the_perfect_crystal_eV": {"r²SCAN": -0.42, "PBEsol": -0.36, "RPBE": -0.38}, "agreement": "The methods agree on the sign. In r²SCAN, PBEsol and RPBE the activation energy is lower along the boundary. They span 0.06 eV, or 14% of the largest.", "with_the_segregation_energy_counted": {"about": "That difference plus the segregation energy is the change in the activation energy of the flux of Zn, while it's dilute and in equilibrium with the perfect crystal. A strongly bound one soon fills its sites, and then gains less.", "easiest_direction_less_the_perfect_crystal_eV": {"r²SCAN": -0.49, "PBEsol": -0.42, "RPBE": -0.44}, "agreement": "The methods agree on the sign. In r²SCAN, PBEsol and RPBE that flux has a lower activation energy along the boundary. They span 0.07 eV, or 14% of the largest."}, "log10_rates": {"about": "The common logarithm of (kT/h) exp(−E/kT), per second, with that activation energy as E. The prefactor is assumed, and entropies and correlation are left out, so it may be off by a few powers of ten.", "at_100_C": {"easiest direction": {"r²SCAN": -0.5, "PBEsol": 0.3, "RPBE": 2.2, "spread": 2.7}, "perfect crystal": {"r²SCAN": -6.2, "PBEsol": -4.5, "RPBE": -2.9, "spread": 3.3}}, "at_400_C": {"easiest direction": {"r²SCAN": 5.7, "PBEsol": 6.2, "RPBE": 7.2, "spread": 1.5}, "perfect crystal": {"r²SCAN": 2.6, "PBEsol": 3.5, "RPBE": 4.4, "spread": 1.8}}}}, "structures": {"of": "Zn in place of Al, with one Al vacancy, at the boundary, relaxed in r²SCAN", "cell_A": [[9.8863, 4.6841, 0.0], [0.0, 9.3683, 0.0], [0.0, 0.0, 26.8784]], "boundary_at_z_A": 13.44, "symbols": "Al Al Al Al Al Al Al Al Al Al Al Al Al Al Al Al Al Al Al Al Al Al Al Al Al Al Al Al Al Al Al Al Al Al Al Al Al Al Al Al Al Al Al Al Al Al Al Al Al Al Al Al Al Al Al Al Al Al Al Al Al Al Al Al Al Al Al Al Al Al Al Al Al Al Al Al Al Al Al Al Al Al Al Al Al Al Al Al Al Al Al Al Al Al Al Al Al Al Al Al Al Al Al Al Al Al Al Al Al Al Al Al Al Al Al Al Al Al Al Al Al Al Al Al Al Al Al Al Al Al Al Al Al Al Al Al Al Al Al Al Al Al Al Al Al Al Al Al Al Al Al Al Zn", "lowest_form_A": [[2.12, 2.37, 0.0], [0.71, 0.22, 1.34], [0.71, 0.22, 25.54], [3.53, 7.05, 0.0], [2.12, 4.9, 1.34], [2.12, 4.9, 25.54], [4.94, 11.73, 0.0], [3.53, 9.59, 1.34], [3.53, 9.59, 25.54], [6.36, 7.05, 0.0], [4.94, 4.9, 1.34], [4.94, 4.9, 25.54], [7.77, 11.73, 0.0], [6.36, 9.59, 1.34], [6.36, 9.59, 25.54], [9.18, 7.05, 0.0], [7.77, 4.9, 1.34], [7.77, 4.9, 25.54], [10.59, 11.73, 0.0], [9.18, 9.59, 1.34], [9.18, 9.59, 25.54], [3.53, 2.77, 2.47], [2.12, 0.64, 3.72], [2.12, 3.19, 4.91], [0.71, 1.06, 6.14], [3.54, 3.62, 7.35], [2.12, 1.48, 8.56], [2.12, 4.04, 9.74], [0.7, 1.91, 10.98], [2.13, 2.32, 13.43], [3.56, 4.46, 14.69], [0.72, 1.91, 15.89], [2.14, 4.04, 17.13], [2.13, 1.49, 18.32], [3.54, 3.62, 19.54], [0.71, 1.07, 20.74], [2.12, 3.19, 21.97], [2.12, 0.64, 23.15], [3.53, 2.77, 24.41], [4.94, 7.45, 2.47], [3.53, 5.33, 3.73], [3.53, 7.88, 4.91], [2.12, 5.75, 6.14], [4.94, 8.3, 7.33], [3.54, 6.17, 8.55], [3.54, 8.71, 9.74], [2.12, 6.59, 10.98], [4.93, 9.16, 12.09], [3.54, 7.0, 13.42], [4.96, 9.16, 14.76], [2.14, 6.59, 15.88], [3.55, 8.72, 17.14], [3.55, 6.17, 18.31], [4.95, 8.3, 19.55], [2.12, 5.75, 20.74], [3.54, 7.87, 21.97], [3.53, 5.33, 23.15], [4.94, 7.45, 24.41], [6.36, 12.14, 2.47], [4.94, 10.01, 3.72], [4.94, 12.56, 4.91], [3.53, 10.44, 6.14], [6.36, 12.99, 7.33], [4.94, 10.86, 8.57], [4.96, 13.42, 9.8], [3.53, 11.3, 10.99], [4.96, 11.7, 13.42], [6.38, 13.83, 14.61], [3.54, 11.3, 15.87], [4.97, 13.42, 17.09], [4.95, 10.86, 18.32], [6.36, 12.99, 19.54], [3.54, 10.43, 20.74], [4.95, 12.56, 21.96], [4.94, 10.01, 23.15], [6.36, 12.14, 24.41], [7.77, 7.45, 2.47], [6.36, 5.32, 3.72], [6.36, 7.88, 4.91], [4.95, 5.75, 6.14], [7.76, 8.3, 7.33], [6.36, 6.17, 8.57], [6.35, 8.73, 9.74], [4.96, 6.56, 11.02], [7.78, 9.15, 12.09], [6.37, 7.04, 13.42], [7.79, 9.15, 14.76], [4.96, 6.59, 15.87], [6.37, 8.72, 17.14], [6.36, 6.17, 18.32], [7.78, 8.3, 19.55], [4.95, 5.75, 20.74], [6.36, 7.88, 21.97], [6.36, 5.33, 23.15], [7.77, 7.45, 24.4], [9.18, 12.14, 2.47], [7.76, 10.01, 3.72], [7.77, 12.56, 4.91], [6.35, 10.44, 6.14], [9.17, 12.99, 7.34], [7.77, 10.86, 8.56], [7.74, 13.42, 9.78], [6.36, 11.34, 11.01], [9.13, 13.83, 12.1], [7.77, 11.68, 13.42], [9.19, 13.83, 14.75], [6.37, 11.29, 15.89], [7.77, 13.41, 17.11], [7.78, 10.86, 18.32], [9.19, 12.99, 19.55], [6.36, 10.44, 20.74], [7.77, 12.56, 21.97], [7.77, 10.01, 23.15], [9.18, 12.14, 24.41], [10.59, 7.45, 2.47], [9.18, 5.33, 3.72], [9.18, 7.88, 4.9], [7.77, 5.75, 6.14], [10.59, 8.3, 7.33], [9.18, 6.17, 8.55], [9.18, 8.71, 9.74], [7.74, 6.56, 11.0], [10.62, 9.15, 12.11], [9.19, 7.0, 13.43], [10.61, 9.14, 14.77], [7.78, 6.59, 15.88], [9.19, 8.72, 17.14], [9.19, 6.17, 18.32], [10.6, 8.3, 19.55], [7.77, 5.75, 20.74], [9.18, 7.88, 21.97], [9.18, 5.33, 23.15], [10.59, 7.45, 24.4], [12.0, 12.14, 2.48], [10.59, 10.01, 3.72], [10.59, 12.57, 4.91], [9.18, 10.44, 6.14], [12.0, 12.98, 7.32], [10.59, 10.85, 8.55], [10.6, 13.4, 9.73], [9.18, 11.28, 10.98], [11.98, 13.84, 12.1], [10.6, 11.69, 13.43], [12.02, 13.83, 14.77], [9.2, 11.28, 15.89], [10.61, 13.4, 17.14], [10.6, 10.86, 18.32], [12.02, 12.98, 19.55], [9.19, 10.43, 20.74], [10.6, 12.56, 21.97], [10.59, 10.01, 23.15], [12.01, 12.13, 24.41], [3.58, 4.48, 12.08]], "top_of_the_easiest_route_A": [[2.12, 2.37, 0.0], [0.71, 0.22, 1.34], [0.71, 0.22, 25.54], [3.53, 7.05, 0.0], [2.12, 4.9, 1.34], [2.12, 4.9, 25.54], [4.94, 11.73, 0.0], [3.53, 9.59, 1.34], [3.53, 9.59, 25.54], [6.36, 7.05, 0.0], [4.94, 4.9, 1.34], [4.94, 4.9, 25.54], [7.77, 11.73, 0.0], [6.36, 9.59, 1.34], [6.36, 9.59, 25.54], [9.18, 7.05, 0.0], [7.77, 4.9, 1.34], [7.77, 4.9, 25.54], [10.59, 11.73, 0.0], [9.18, 9.59, 1.34], [9.18, 9.59, 25.54], [3.53, 2.77, 2.47], [2.12, 0.64, 3.72], [2.12, 3.19, 4.91], [0.71, 1.06, 6.14], [3.54, 3.62, 7.35], [2.12, 1.48, 8.56], [2.12, 4.04, 9.74], [0.69, 1.91, 10.99], [2.13, 2.33, 13.43], [3.64, 4.45, 14.7], [0.71, 1.91, 15.88], [2.14, 4.04, 17.13], [2.13, 1.49, 18.32], [3.55, 3.62, 19.53], [0.71, 1.06, 20.74], [2.13, 3.2, 21.96], [2.12, 0.65, 23.15], [3.53, 2.77, 24.41], [4.94, 7.45, 2.47], [3.53, 5.33, 3.73], [3.53, 7.88, 4.91], [2.12, 5.75, 6.14], [4.94, 8.3, 7.33], [3.54, 6.17, 8.56], [3.54, 8.7, 9.74], [2.14, 6.59, 10.99], [4.92, 9.16, 12.09], [3.54, 7.02, 13.43], [4.95, 9.18, 14.78], [2.15, 6.59, 15.88], [3.56, 8.71, 17.13], [3.55, 6.17, 18.31], [4.96, 8.3, 19.55], [2.13, 5.75, 20.74], [3.54, 7.88, 21.97], [3.53, 5.33, 23.15], [4.95, 7.45, 24.4], [6.36, 12.14, 2.47], [4.94, 10.01, 3.72], [4.94, 12.56, 4.91], [3.53, 10.43, 6.14], [6.36, 12.98, 7.33], [4.94, 10.85, 8.57], [4.97, 13.41, 9.79], [3.53, 11.3, 10.98], [6.4, 13.95, 13.41], [4.94, 11.63, 13.43], [3.54, 11.3, 15.88], [4.98, 13.42, 17.09], [4.96, 10.86, 18.31], [6.36, 12.99, 19.55], [3.54, 10.44, 20.74], [4.95, 12.57, 21.97], [4.94, 10.01, 23.15], [6.36, 12.14, 24.4], [7.77, 7.45, 2.47], [6.35, 5.33, 3.72], [6.36, 7.88, 4.91], [4.95, 5.75, 6.14], [7.76, 8.3, 7.33], [6.36, 6.17, 8.58], [6.35, 8.72, 9.75], [4.97, 6.55, 11.04], [7.79, 9.15, 12.09], [6.36, 7.21, 13.44], [7.81, 9.16, 14.78], [4.99, 6.56, 15.84], [6.38, 8.74, 17.13], [6.37, 6.18, 18.3], [7.78, 8.3, 19.55], [4.95, 5.75, 20.74], [6.36, 7.88, 21.97], [6.36, 5.33, 23.15], [7.77, 7.45, 24.41], [9.18, 12.14, 2.47], [7.76, 10.01, 3.72], [7.77, 12.56, 4.91], [6.35, 10.43, 6.14], [9.17, 12.98, 7.34], [7.77, 10.85, 8.56], [7.74, 13.41, 9.77], [6.37, 11.33, 11.0], [9.11, 13.81, 12.11], [7.8, 11.6, 13.43], [9.12, 13.82, 14.76], [6.37, 11.35, 15.86], [7.76, 13.42, 17.11], [7.78, 10.86, 18.32], [9.18, 12.99, 19.54], [6.37, 10.44, 20.74], [7.78, 12.56, 21.97], [7.77, 10.01, 23.15], [9.18, 12.14, 24.41], [10.6, 7.45, 2.47], [9.18, 5.33, 3.72], [9.18, 7.88, 4.91], [7.77, 5.75, 6.14], [10.6, 8.3, 7.33], [9.17, 6.16, 8.56], [9.18, 8.7, 9.74], [7.73, 6.54, 11.03], [10.63, 9.15, 12.11], [9.19, 7.0, 13.44], [10.64, 9.15, 14.77], [7.75, 6.56, 15.86], [9.19, 8.71, 17.14], [9.19, 6.18, 18.32], [10.61, 8.3, 19.54], [7.77, 5.76, 20.74], [9.19, 7.88, 21.97], [9.18, 5.33, 23.15], [10.6, 7.45, 24.41], [12.0, 12.14, 2.48], [10.59, 10.01, 3.72], [10.59, 12.56, 4.91], [9.18, 10.43, 6.14], [12.0, 12.98, 7.33], [10.59, 10.85, 8.55], [10.6, 13.4, 9.74], [9.19, 11.28, 10.97], [11.98, 13.84, 12.1], [10.6, 11.7, 13.44], [12.0, 13.84, 14.76], [9.2, 11.29, 15.9], [10.61, 13.41, 17.14], [10.61, 10.86, 18.32], [12.02, 12.98, 19.55], [9.19, 10.44, 20.74], [10.6, 12.56, 21.97], [10.59, 10.01, 23.15], [12.01, 12.14, 24.41], [3.62, 4.46, 12.1]]}, "run_times": ["search for forms and paths on the learned potential PET-MAD, 17 runs (107 to 155 atoms): 2 to 1,056 s each on 8 vCPUs (AMD EPYC, Intel Xeon).", "search for forms and paths on the learned potential PET-MAD, 2 runs (153 to 155 atoms): 730 to 3,459 s each on 16 vCPUs (AMD EPYC).", "force constants on the learned potential PET-MAD, from which DFT's optimiser starts, 15 runs (153 to 155 atoms): 41 to 205 s each on 8 vCPUs (AMD EPYC, Intel Xeon).", "r²SCAN relaxations of forms, paths and saddles in the DFT code, 19 runs (153 to 155 atoms): 7 to 119 s each on one H100.", "r²SCAN single point, with a search for lower electronic states, in the DFT code, 23 runs (153 to 155 atoms): 17 to 35 s each on one H100.", "PBEsol stresses of the perfect crystal, for its lattice, in the DFT code (1 atoms): 4 s on 16 vCPUs (AMD EPYC).", "PBEsol single point, with a search for lower electronic states, in the DFT code, 11 runs (153 to 155 atoms): 14 to 18 s each on one H100.", "RPBE stresses of the perfect crystal, for its lattice, in the DFT code (1 atoms): 4 s on 16 vCPUs (AMD EPYC).", "RPBE single point, with a search for lower electronic states, in the DFT code, 11 runs (153 to 155 atoms): 14 to 18 s each on one H100.", "PBEsol single point, with a search for lower electronic states, in the DFT code (154 atoms): 78 s on 16 vCPUs (AMD EPYC).", "RPBE single point, with a search for lower electronic states, in the DFT code (154 atoms): 84 s on 16 vCPUs (AMD EPYC).", "r²SCAN relaxations of forms, paths and saddles in the DFT code, 5 runs (107 to 108 atoms): 57 to 227 s each on 8 vCPUs (AMD EPYC).", "r²SCAN single point, with a search for lower electronic states, in the DFT code, 6 runs (107 to 108 atoms): 83 to 119 s each on 8 vCPUs (AMD EPYC).", "PBEsol single point, with a search for lower electronic states, in the DFT code, 5 runs (107 to 108 atoms): 39 to 53 s each on 8 vCPUs (AMD EPYC).", "RPBE single point, with a search for lower electronic states, in the DFT code, 5 runs (107 to 108 atoms): 44 to 50 s each on 8 vCPUs (AMD EPYC)."]}